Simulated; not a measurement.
{"formula": "RbAg2Be2F7", "space_group": "R32", "property": "band gap", "method": {"name": "HSE06, without phonons or spin–orbit coupling, but for the values that name the coupling", "program": "dft"}, "notes": ["The change that spin–orbit coupling makes to the gap is from HSE06 made self-consistent with it.", "Coordinates of k are in the reciprocal axes of the conventional cell."], "structure": {"cell": {"a": 5.063, "c": 24.039}, "sites": [["Rb", "3a", 0, 0, 0], ["Ag", "6c", 0, 0, 0.1747], ["Be", "6c", 0, 0, 0.4344], ["F", "3b", 0, 0, 0.5], ["F", "18f", 0.0055, 0.2979, 0.4208]], "relaxed_in": "r²SCAN", "starting_structure": "a calculated one from the Alexandria database"}, "values": {"band_gap_eV": 4.3, "gap_type": "indirect", "valence_top_at": "zone-boundary point k = (0, 0.5, 1)", "conduction_bottom_at": "Γ", "least_direct_gap_eV": 4.42, "least_direct_gap_at": "Γ", "band_gap_with_spin_orbit_eV": 4.2, "valence_top_with_spin_orbit_at": "near k = (0.25, 0.25, 1.5)", "least_direct_gap_with_spin_orbit_eV": 4.27}, "ground_state": {"method": "r²SCAN", "program": "dft", "energy_above_hull_meV_per_atom": 61, "band_gap_eV": 2.85, "magnetic_order": "none"}, "notes_on_the_results": {"on_the_method": {"known_error": "In our tests on ten ionic halides to which it gave 4 to 6 eV, HSE06 was 1.1 to 2.6 eV narrower than the measured band gap."}}, "run_times": {"this_property": ["HSE06 single point with band energies (12 atoms, 64 k-points, bands at 2 k-points): 27 s on 16 vCPUs (Intel Xeon).", "r²SCAN+SOC single point with band energies (12 atoms, 32 k-points, with a search for the band edges over many further k-points): 6 s on 16 vCPUs (Intel Xeon).", "HSE06+SOC single point with band energies (12 atoms, 64 k-points, bands at 1 k-point): 2.9 min on 16 vCPUs (Intel Xeon).", "Together these used 55 vCPU-minutes."]}}